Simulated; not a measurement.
{"formula": "Ta5Ga2Sb", "space_group": "Fmmm", "property": "Mössbauer parameters", "of": {"nucleus": "121Sb"}, "method": {"name": "r²SCAN", "program": "dft", "known_error": "In our tests its isomer shifts missed 16 measured ones by 0.5 mm/s on average, and its quadrupole couplings missed 83 measured ones of various elements, three of them Sb's, by 10% in the median."}, "notes": ["The parameters are for atoms at rest. Velocities are for the γ ray of 37.13 keV. The coupling is eQVzz, for the ground level's tabulated quadrupole moment Q of −543 mb (Stone, IAEA, INDC(NDS)-0833, 2021).", "The isomer shift is against InSb, from the density at the nucleus by a straight line that is fitted to the measured shifts of 16 sites. In our tests that line put InSb itself at +0.47 mm/s, and not at zero. How well it ranks similar crystals hasn't been tested.", "Spin–orbit coupling is left out, which can move the gradients at and beside Ta and Sb. In our tests it moved some heavy elements' by next to nothing, and Bi's in Bi₂Se₃ by over half."], "values": {"sites": {"Sb": {"isomer_shift_mm_per_s": 3.0, "quadrupole_coupling_mm_per_s": -5.59, "Vzz_1e21_V_per_m2": 12.7, "asymmetry": 0.44, "Vzz_axis": "along a"}}}, "structure": {"cell": {"a": 5.159, "b": 14.564, "c": 14.728}, "sites": [["Ta", "8g", 0.2475, 0, 0], ["Ta", "16m", 0, 0.1052, 0.1714], ["Ta", "16m", 0, 0.181, 0.3992], ["Ga", "8f", 0.25, 0.25, 0.25], ["Ga", "8h", 0, 0.1653, 0], ["Sb", "8i", 0, 0, 0.3309]], "relaxed_in": "r²SCAN", "starting_structure": "a guess, made by putting other elements into another crystal's structure, and relaxing or resizing it with learned potentials"}, "ground_state": {"method": "r²SCAN", "program": "dft", "energy_above_hull_meV_per_atom": 29, "magnetic_order": "none"}, "notes_on_the_results": {"notes": ["By Löwdin's projections, Sb's valence shell holds 1.39 s and 3.50 p electrons, of which the p orbital along the axis of Vzz holds 1.12 electrons, and the two across it 1.19 each on average. These counts move charge from anions to cations, so they compare only between sites with like neighbours, and to about 0.03 electron. In our tests an imbalance of under 0.2 electron followed the gradient poorly. In a few test crystals an s electron was worth about −19 mm/s of shift, and a p electron +1."]}, "run_times": {"this_property": ["r²SCAN single point with electric field gradients, 2 runs (16 atoms): 16 s (320 k-points) and 22 s (648 k-points) on 16 vCPUs.", "r²SCAN single point (16 atoms, 320 k-points): 21 s on 16 vCPUs (AMD EPYC).", "Together these used 16 vCPU-minutes."]}}